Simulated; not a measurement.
{"formula": "InGaN2", "space_group": "Pmc2_1", "property": "barrier to an ion's migration", "of": {"ion": "In", "charge": 3, "mechanism": "vacancy", "path": "the easiest"}, "method": {"name": "r²SCAN in a supercell, on paths from nudged elastic bands in the learned potential PET-MAD", "program": "The DFT code, with UPET 0.3.1 and ASE 3.30 for the paths", "known_error": "Ions with a charge of over 2, whose supercells err more, weren't tested against measurements, but plain r²SCAN missed 15 measured barriers of other vacancies by 0.12 eV on average."}, "values": {"barrier_eV": null}, "structure": {"cell": {"a": 3.344, "b": 5.855, "c": 5.452}, "sites": [["In", "2a", 0, 0.1736, 0], ["Ga", "2b", 0.5, 0.3394, 0.499], ["N", "2a", 0, 0.1838, 0.6014], ["N", "2b", 0.5, 0.3573, 0.1423]], "relaxed_in": "r²SCAN", "starting_structure": "an ordered model of a disordered alloy, made by putting other elements into a structure from the Materials Project or the Crystallography Open Database and relaxing it with the learned potential PET-OMat"}, "ground_state": {"method": "r²SCAN", "program": "dft", "energy_above_hull_meV_per_atom": 33, "magnetic_order": "none"}, "notes_on_the_results": {"notes": ["No barrier is given, since with the charge of In as a simple ion, the saddle's supercell has no gap left, so either that isn't its charge or the supercell is too small.", "The search ran in the learned potential PET-MAD, in a supercell of 64 atoms that repeats every 10.4 Å, with the crystal's lattice held. The vacancy is made by removing In³⁺, against a uniform background charge. A real vacancy may take a lower charge than that.", "Energies are counted from the vacancy's lowest form, and the potential's values, with the same correction for the cell's size, are in brackets. Those come from structures that the potential relaxed and DFT didn't. The hops calculated in r²SCAN are one of 3.40 Å in the bc plane, with its saddle at 1.39 eV (1.53); one of 3.34 Å along a, at 1.47 eV (1.54).", "The potential's own energies, on structures that it relaxed and DFT didn't, give 1.53 eV. Taken as they stand, DFT's give a path along c at 1.39 eV, which includes −0.20 eV for the cell's size, from structures that the potential relaxed and DFT didn't. That figure fails a check, so it may be far off, and doesn't count as a value.", "In the supercell the potential has 1.73 eV for the saddle that limits its own easiest path, and on the same structures, with no atom moved, a second potential, PET-OMat, has 1.75 eV.", "The remaining notes are on the crystal's structure and ground state.", "At its size, the gap in r²SCAN is typically 20 to 40% too narrow, by our tests, and can be under half the real one."]}, "run_times": {"this_property": ["The learned potential PET-MAD, relaxations and nudged elastic bands for a vacancy's hops (63 atoms, at least 3 paths, minima and saddles relaxed again with 255 atoms): 5.6 min on 16 vCPUs (Intel Xeon).", "The learned potential PET-MAD, finite-difference Hessian to precondition DFT's steps, 3 runs (63 atoms): 66 to 73 s each on 4 vCPUs (AMD EPYC), summing to 3.5 min.", "r²SCAN single point, 8 runs (63 atoms, 4 k-points, charged cell): 25 to 34 s each on 4 vCPUs (AMD EPYC), summing to 3.9 min.", "Together these used 2.0 vCPU-hours."]}}